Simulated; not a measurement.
{"material": "amorphous Zr₈₄Y₁₆ oxide", "nominal_atomic_percent": {"O": 65.75, "Y": 5.48, "Zr": 28.77}, "how_its_cells_were_made": "The learned potential PET-MAD-S 1.6 cooled 6 melts of about 101 atoms (starting temperature 3600 to 4200 K) at 80 to 830 K/ps, with its pressure corrected to DFT's, to 45% of their starting temperature, and then to 300 K in a few ps. VASP, in r²SCAN+rVV10 without spin, then relaxed each glass's atoms and volume at 0 K. Springs kept the hot anions from pairing. So fast a quench leaves more disorder than a real glass has, and the composition may really crystallise or unmix.", "cell": "Number 5 of 6. One cell's values scatter about the glass's.", "atoms_in_the_cell": {"O": 67, "Y": 6, "Zr": 29}, "structure": {"method": "A learned potential's quench, last relaxed in r²SCAN+rVV10 by our DFT code.", "cubic_cell_side_angstrom": 10.853, "positions_angstrom": {"O": [[10.57, 9.99, 8.17], [4.44, 7.36, 1.28], [7.28, 8.98, 3.9], [6.3, 7.44, 9.57], [4.3, 1.6, 0.39], [8.9, 4.49, 7.12], [1.09, 4.52, 3.71], [6.78, 3.89, 9.52], [1.08, 8.45, 6.41], [10.06, 7.41, 2.07], [9.19, 5.04, 3.0], [4.46, 9.86, 8.29], [9.39, 0.42, 6.01], [6.72, 9.61, 7.53], [1.6, 9.54, 0.85], [0.4, 5.98, 7.88], [2.38, 4.35, 1.22], [7.42, 6.36, 5.46], [9.98, 3.19, 5.12], [3.84, 9.8, 5.54], [1.75, 7.16, 1.72], [10.58, 8.0, 10.0], [8.92, 8.57, 6.7], [10.71, 2.78, 1.61], [7.41, 6.84, 2.05], [10.02, 9.34, 4.19], [2.3, 2.71, 8.88], [8.0, 2.76, 0.99], [5.06, 7.84, 6.66], [2.73, 6.42, 4.65], [6.56, 0.59, 5.18], [6.02, 5.69, 7.66], [2.16, 8.78, 9.12], [9.64, 0.98, 10.32], [4.32, 9.78, 10.81], [9.37, 3.13, 9.14], [7.52, 0.54, 2.39], [10.16, 6.17, 5.23], [0.61, 4.51, 9.96], [4.92, 1.46, 2.89], [2.17, 0.02, 7.23], [7.74, 1.45, 7.94], [6.96, 3.99, 3.44], [7.28, 3.06, 5.76], [3.97, 1.53, 5.31], [2.88, 6.46, 7.16], [4.59, 9.82, 2.72], [4.8, 4.12, 5.75], [1.64, 9.84, 3.91], [1.26, 1.33, 5.18], [2.2, 1.61, 2.79], [3.29, 6.36, 9.92], [4.21, 4.3, 8.77], [4.54, 1.62, 7.73], [9.01, 5.49, 0.17], [9.89, 1.03, 3.45], [1.38, 0.75, 10.28], [5.12, 6.72, 3.86], [6.46, 0.6, 10.29], [8.68, 6.85, 8.54], [6.66, 9.21, 0.92], [8.28, 9.49, 9.6], [0.23, 1.97, 7.68], [1.89, 4.03, 6.64], [9.97, 9.98, 1.27], [4.25, 3.9, 3.2], [5.68, 4.92, 0.83]], "Y": [[8.87, 7.43, 3.95], [3.41, 0.6, 9.5], [0.19, 5.26, 1.56], [3.4, 5.87, 2.6], [8.58, 7.82, 0.29], [5.92, 3.48, 7.53]], "Zr": [[9.3, 2.51, 6.93], [0.46, 10.32, 5.64], [7.67, 2.2, 9.94], [2.4, 2.0, 6.83], [5.17, 0.04, 6.56], [8.2, 10.72, 4.22], [1.17, 5.63, 5.61], [6.1, 9.43, 9.67], [9.32, 1.21, 1.54], [8.45, 4.6, 4.92], [0.1, 10.03, 10.26], [7.07, 7.37, 7.22], [8.57, 10.36, 7.79], [3.36, 0.14, 3.88], [5.58, 2.82, 4.36], [10.49, 7.9, 7.9], [7.55, 4.77, 1.64], [4.53, 6.14, 5.73], [5.85, 8.09, 2.59], [5.29, 5.62, 9.84], [0.55, 8.86, 2.41], [0.49, 2.58, 3.63], [3.45, 2.8, 1.76], [2.93, 8.13, 0.15], [9.62, 5.14, 9.0], [2.32, 4.95, 8.65], [3.03, 8.65, 7.29], [5.61, 0.23, 1.38], [0.43, 2.42, 9.69]]}}, "density": {"method": "The volume that VASP's r²SCAN+rVV10 gave after the learned potential's quench.", "known_error": "It was 4% from the measured density (root mean square) in 45 oxide glasses and dense films.", "g_per_cm3": 5.52}, "thermal_conductivity": {"method": "Calculated by the harmonic theory of Allen and Feldman, in r²SCAN+rVV10 without spin, by our plane-wave PAW DFT code. That relaxed the cell's atoms again at its volume, to 0.003 eV/Å, and found its force constants by perturbation theory, at 500 eV and Γ. They were interpolated to 4×4×4 wavevectors, with the long-ranged forces of the Born charges. A mode's diffusivity sums its couplings to the others by the heat flux, and we gave that sum's delta function a Gaussian's standard deviation of 1.1 meV, which is four spacings of the lower half of the modes. The modes have Bose–Einstein statistics, and the structure is frozen at every temperature. Anharmonicity, the long free paths of sound waves, any electrons' heat and a film's interfaces are left out.", "known_error": "It usually reads low, and it failed its check on films. For about 55 bulk oxide glasses at room temperature, it gave a median 0.8 of the measured value, and 0.65 to 1.1 for eight in ten. About a quarter of those were measured as diffusivities, which we multiplied by our own heat capacities. For 19 oxide and nitride films the median was 0.8 too, but that range was 0.5 to 1.6, and it predicted the changes between one laboratory's films no better than assuming none. In–Zn and In–Ga–Zn oxides read 0.45 to 0.75, and no oxide of Hf or Zr could be checked. Other temperatures are nearly unchecked, and the cold values can be much lower still, as Si₃N₄'s was at 100 K.", "at_300_k_w_per_m_k": 1.05, "along_x_y_and_z_at_300_k_w_per_m_k": [1.04, 1.07, 1.04], "by_temperature_w_per_m_k": {"100 K": 0.516, "150 K": 0.73, "200 K": 0.879, "250 K": 0.981, "300 K": 1.05, "400 K": 1.14, "500 K": 1.18, "600 K": 1.21}}, "dielectric_response": {"method": "Perturbation theory in r²SCAN+rVV10 by our DFT code, on a shifted 2×2×2 mesh, with the ions' part from the harmonic modes at Γ. One soft mode can dominate that part in a cell.", "known_error": "These weren't themselves checked against measurements. In 356 oxide cells both constants were a median 2% above those of a method in VASP, whose static constant erred by about 25% against measured oxides. That one was 1.6 to 1.8 times too high for five of nine films with much La or Zr, and only 0.4 to 0.6 of the four highest measured constants, those of Nb₂O₅, SrTa₂O₆, LaLuO₃ and a bismuth borate.", "electronic_dielectric_constant": 4.63, "static_dielectric_constant": 27.0, "mean_born_charges_e": {"O": -2.56, "Y": 3.96, "Zr": 5.1}}, "notes_on_the_results": {"remarks": ["2 of the 6 melts showed Bragg peaks at first, and ended amorphous only when cooled again, faster."]}, "run_times": ["r²SCAN+rVV10 relaxation, perturbation theory with a field and Allen–Feldman sums in our DFT code (102 atoms): 602 s on 16 vCPUs (AMD EPYC)."]}